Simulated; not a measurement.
{"property": "hyperfine couplings of a paramagnetic defect, as ESR and ENDOR would see them", "host": "rutile SnO₂", "formula": "SnO2", "defect": "Bi on a site of Sn", "symbol": "Bi_Sn", "charge": 0, "spin_S": "1/2", "method": "Every coupling is calculated by DFT, and not measured, in the plane-wave PAW program VASP 6.6.1 (a patched build), with the tensors as in Szász, Hornos, Marsman and Gali (Phys. Rev. B 88, 075202). Each is under its method's name: the screened hybrid HSE06; DD-PBE0, an unscreened hybrid with a share of 1/ε∞ = 0.243 of exact exchange (with ε∞ from r²SCAN in our DFT code); the meta-GGA r²SCAN; or the GGA PBEsol. With less exact exchange a trapped carrier tends to spread further. The cell has 120 sites, on r²SCAN's lattice from our DFT code, with one mean-value k-point, a cutoff of 400 eV and the PAW files Bi_d, O and Sn_d_GW. The starting structure and the spin came from an earlier search over sites, shapes and spins, in r²SCAN and HSE06 in our DFT code. HSE06 relaxed it at that spin, aiming at forces under 0.05 eV/Å. Each method was then made self-consistent at that one structure and spin, from HSE06's orbitals. To show the one k-point's error, which is probably smaller in the hybrids, PBEsol was also run on a 2×2×2 Monkhorst–Pack mesh. The contact term includes VASP's perturbative term for the core's polarisation at O, which VASP finds with a GGA's potential in every method. It leaves out the frozen core's polarisation at Bi and Sn. No quadrupole coupling is given for Bi, as the field gradient there depends too much on the PAW file or on spin–orbit coupling. The calculation is scalar-relativistic, with no spin–orbit coupling, and so has no g shift and no orbital term. It has no vibrations either. Nuclear spins, moments and abundances are from EasySpin's table, after Stone (IAEA INDC(NDS)-0658 and 0650).", "lab_check": "For nuclei other than transition-metal guests' own, the method passed its check against 73 measured couplings of 45 centres: HSE06's median error in a coupling's size was 7%, with 65 within 30%. DD-PBE0's was 7%, r²SCAN's 10% and PBEsol's 19%. HSE06's median error in 16 measured quadrupole couplings' sizes was 8%, and 58 of 71 centres had the point group of their source's model. Signs weren't checked, and many of the measured values were read from abstracts or from others' tables. Another 8 measured centres have no finished calculation.", "known_error": "In tests in HSE06 on a few centres, the largest coupling of the atom with the most spin changed by up to 7% in a cell twice as large (5 centres, in SiC, AlN, Si₃N₄ and HfO₂), by up to 3% with a higher cutoff and finer grids (9 centres), and by under 1% when relaxed further (10). In the first two of those tests, weaker couplings changed by up to 11% and 6%. All of those were at the Γ point. For five more centres in smaller cells of InGaZnO₄, In₂O₃ and ZnO, three of them at a mean-value point, the higher cutoff and finer grids changed none by over 4%. In narrower gaps the spin reaches further, and the errors are larger: for Se⁺ in Si, in PBEsol, 512 sites on a mesh changed the nearest Si's coupling by about 20%, and a weaker one by over a factor of two. Each PAW file was tested on a few small radicals or free ions, against all-electron X2C in PySCF in the same functional, with the coupling's operator by our own code. Each isotope below has VASP's error in a for the worst test with s-like spin, and for the worst with pure p or d spin, whose a comes from polarisation alone, where there was such a test. Those errors are percentages of the all-electron HSE06 value, and a positive one lies on the side away from zero. With p or d spin, much of r²SCAN's and PBEsol's difference from HSE06 in a is this error in the core's treatment, so b and the atoms' spins compare the functionals more fairly. The field gradients weren't tested in that way. Quadrupole couplings of B, Zn, Ga, Ge and In may be somewhat off. Searching 47 defects again, with three times the random moves, found a state that was over 0.1 eV lower at 5 of their 154 stable charges (3%), all in oxides.", "definitions": "Couplings are for H = S·A·I, with the state's whole spin S, and include the sign of the isotope's magnetic moment. The isotropic part a is the contact term. The axial part b is half of the dipolar principal value of largest size, so an axial tensor has a + 2b along its axis and a − b across it. At g = 2, 28.0 MHz splits a line by 1 mT. Vzz is the electric field gradient's principal value of largest size, and η is |Vxx − Vyy|/|Vzz|. In the methods other than HSE06, b and Vzz are from the principal values whose axes lie nearest to HSE06's. An atom's spin is the net spin, in electrons, of all the space that is nearer to it than to any other atom, so a vacancy's is shared among its neighbours. The parts by angular momentum are those within its PAW sphere, which misses much of a diffuse orbital and can take in some of a neighbour's. Places are in Å from the defect's middle. They and the axes are in the Cartesian frame of the primitive cell below. A small v is a vacancy.", "structure_in_HSE06": {"in_words": "One Bi lies on a 6-fold site of Sn, with 6 O at 2.16 to 2.18 Å.", "atoms_as_element_x_y_z_spin": ["Bi 0.00 0.00 0.00 0.22", "O 1.53 -1.53 0.00 0.09", "O -1.53 1.53 0.00 0.09", "O 0.96 0.96 -1.71 0.11", "O -0.95 -0.96 -1.71 0.11", "O 0.96 0.96 1.71 0.11", "O -0.96 -0.96 1.71 0.11"]}, "spin_on_all_atoms_by_element": {"HSE06": {"Bi": 0.22, "O": 0.74, "Sn": 0.04}, "DD-PBE0": {"Bi": 0.22, "O": 0.74, "Sn": 0.04}, "r²SCAN": {"Bi": 0.2, "O": 0.74, "Sn": 0.06}, "PBEsol": {"Bi": 0.17, "O": 0.74, "Sn": 0.09}, "PBEsol on the mesh": {"Bi": 0.18, "O": 0.74, "Sn": 0.08}}, "isotopes": {"²⁰⁹Bi": {"I": "9/2", "γ/2π_MHz/T": 6.962, "Q_barn": -0.516, "natural_abundance_percent": 100.0, "tests_on_radicals": {"with s-like spin": {"all_electron_a_in_HSE06_MHz": 4787, "VASP's_error_percent": {"HSE06": 11, "r²SCAN": 16, "PBEsol": 15}}, "with pure p spin": {"all_electron_a_in_HSE06_MHz": -1416, "VASP's_error_percent": {"HSE06": 11, "r²SCAN": 11, "PBEsol": 9}}, "VASP's_error_in_b_in_HSE06_percent": 3}}, "¹¹⁹Sn": {"I": "1/2", "γ/2π_MHz/T": -15.966, "natural_abundance_percent": 8.59, "tests_on_radicals": {"with s-like spin": {"all_electron_a_in_HSE06_MHz": -4108, "VASP's_error_percent": {"HSE06": -2, "r²SCAN": -3, "PBEsol": 4}}, "with pure p spin": {"all_electron_a_in_HSE06_MHz": -1134, "VASP's_error_percent": {"HSE06": -9, "r²SCAN": -22, "PBEsol": 8}}, "VASP's_error_in_b_in_HSE06_percent": 0}}, "¹⁷O": {"I": "5/2", "γ/2π_MHz/T": -5.774, "Q_barn": -0.0256, "natural_abundance_percent": 0.038, "tests_on_radicals": {"with s-like spin": {"all_electron_a_in_HSE06_MHz": -275, "VASP's_error_percent": {"HSE06": 3, "r²SCAN": 15, "PBEsol": 6}}, "with pure p spin": {"all_electron_a_in_HSE06_MHz": -58.8, "VASP's_error_percent": {"HSE06": 5, "r²SCAN": 69, "PBEsol": 19}}, "VASP's_error_in_b_in_HSE06_percent": 2}}}, "about_the_shells": "No symmetry was imposed on the runs. The approximate point group has those of the crystal's operations that keep the nearby atoms within 0.07 Å (0.2 Å in a flexible network, if its bonds match), and the main spins and their couplings within 15%, in HSE06 or on a mesh if one was run. Spins and tensors are averaged over it, since the supercell and its k-point often have less symmetry than the defect. Where they split like nuclei by more than that, the group found is too low. A shell is the nuclei of one element that lie about as far from the defect's middle and whose principal values match within about 5% of the largest, by symmetry or by chance. Its values are their mean, and its place, neighbours and axis are those of one of them. Only the defect's own atoms, those with the most spin and the most strongly coupled are given, and none that lies nearly as close to the defect's image in the next cell. The values are for one frozen structure, whose spin can be gathered on fewer atoms than ESR finds. A real centre that hops or tunnels between like distortions shows their average, and one on another of the host's sites may differ.", "approximate_point_group": "D2h", "shells": [{"nucleus": "²⁰⁹Bi", "count": 1, "role": "the defect's own and the one with the most spin in HSE06", "place_Å": "0.00 0.00 0.00", "neighbours": "6 O at 2.16 to 2.18 Å", "spin_on_each_atom": {"HSE06": 0.221, "DD-PBE0": 0.221, "r²SCAN": 0.203, "PBEsol": 0.174, "PBEsol on the mesh": 0.177}, "spin_in_its_sphere_in_HSE06": {"s": 0.263, "p": -0.032, "d": -0.002}, "isotropic_a_MHz": {"HSE06": 30026, "DD-PBE0": 29934, "r²SCAN": 28375, "PBEsol": 22563, "PBEsol on the mesh": 22859}, "axial_b_MHz": {"HSE06": -7.65, "DD-PBE0": -7.6, "r²SCAN": -5.61, "PBEsol": -3.34, "PBEsol on the mesh": -3.3}, "principal_values_in_HSE06_MHz": [30039, 30029, 30011]}, {"nucleus": "¹¹⁹Sn", "count": 4, "place_Å": "2.42 -2.41 1.62", "from_the_nearest_atom_with_the_most_spin_Å": 3.78, "neighbours": "6 O at 2.04 to 2.08 Å", "spin_on_each_atom": {"HSE06": 0.003, "DD-PBE0": 0.003, "r²SCAN": 0.004, "PBEsol": 0.005, "PBEsol on the mesh": 0.004}, "spin_in_its_sphere_in_HSE06": {"s": 0.003, "p": 0.001, "d": 0.001, "f": 0.001}, "isotropic_a_MHz": {"HSE06": -160, "DD-PBE0": -160, "r²SCAN": -227, "PBEsol": -285, "PBEsol on the mesh": -258}, "axial_b_MHz": {"HSE06": -3.19, "DD-PBE0": -3.22, "r²SCAN": -2.88, "PBEsol": -2.83, "PBEsol on the mesh": -2.7}, "principal_values_in_HSE06_MHz": [-166, -157, -156], "axis_of_b_in_HSE06": "0.35 -0.35 0.87"}, {"nucleus": "¹¹⁹Sn", "count": 2, "place_Å": "0.00 0.00 3.25", "from_the_nearest_atom_with_the_most_spin_Å": 3.25, "neighbours": "6 O at 2.05 to 2.08 Å", "spin_on_each_atom": {"HSE06": 0.002, "DD-PBE0": 0.002, "r²SCAN": 0.003, "PBEsol": 0.005, "PBEsol on the mesh": 0.005}, "spin_in_its_sphere_in_HSE06": {"s": 0.003, "p": -0.002, "d": 0.002, "f": 0.001}, "isotropic_a_MHz": {"HSE06": -143, "DD-PBE0": -145, "r²SCAN": -211, "PBEsol": -275, "PBEsol on the mesh": -312}, "axial_b_MHz": {"HSE06": 0.93, "DD-PBE0": 0.93, "r²SCAN": 0.65, "PBEsol": 0.47, "PBEsol on the mesh": -0.05}, "principal_values_in_HSE06_MHz": [-144, -143, -141], "axis_of_b_in_HSE06": "0.71 0.71 0.00"}, {"nucleus": "¹¹⁹Sn", "count": 4, "place_Å": "2.40 2.41 1.61", "from_the_nearest_atom_with_the_most_spin_Å": 3.76, "neighbours": "6 O at 2.04 to 2.07 Å", "spin_on_each_atom": {"HSE06": 0.003, "DD-PBE0": 0.003, "r²SCAN": 0.003, "PBEsol": 0.004, "PBEsol on the mesh": 0.004}, "spin_in_its_sphere_in_HSE06": {"s": 0.002, "d": 0.001, "f": 0.001}, "isotropic_a_MHz": {"HSE06": -118, "DD-PBE0": -119, "r²SCAN": -179, "PBEsol": -237, "PBEsol on the mesh": -216}, "axial_b_MHz": {"HSE06": -2.81, "DD-PBE0": -2.82, "r²SCAN": -2.42, "PBEsol": -2.36, "PBEsol on the mesh": -2.78}, "principal_values_in_HSE06_MHz": [-123, -116, -114], "axis_of_b_in_HSE06": "0.68 0.68 -0.25"}, {"nucleus": "¹⁷O", "count": 2, "place_Å": "-1.53 1.53 0.00", "from_the_nearest_atom_with_the_most_spin_Å": 2.16, "neighbours": "2 Sn at 2.04 Å and 1 Bi at 2.16 Å", "spin_on_each_atom": {"HSE06": 0.091, "DD-PBE0": 0.091, "r²SCAN": 0.087, "PBEsol": 0.076, "PBEsol on the mesh": 0.08}, "spin_in_its_sphere_in_HSE06": {"s": 0.01, "p": 0.075}, "isotropic_a_MHz": {"HSE06": -84.8, "DD-PBE0": -84.9, "r²SCAN": -83.1, "PBEsol": -69.1, "PBEsol on the mesh": -67.5}, "core's_part_of_a_in_HSE06_MHz": 11.2, "axial_b_MHz": {"HSE06": -14.9, "DD-PBE0": -14.9, "r²SCAN": -14.0, "PBEsol": -11.3, "PBEsol on the mesh": -12.1}, "principal_values_in_HSE06_MHz": [-115, -70.3, -69.4], "axis_of_b_in_HSE06": "0.71 -0.71 0.00", "quadrupole_coupling_eQVzz/h_MHz": {"HSE06": 6.59, "DD-PBE0": 6.56, "r²SCAN": 6.38, "PBEsol": 6.55, "PBEsol on the mesh": 6.48}, "η_in_HSE06": 0.1}, {"nucleus": "¹⁷O", "count": 4, "place_Å": "-0.96 -0.96 1.71", "from_the_nearest_atom_with_the_most_spin_Å": 2.18, "neighbours": "2 Sn at 2.05 Å and 1 Bi at 2.18 Å", "spin_on_each_atom": {"HSE06": 0.112, "DD-PBE0": 0.112, "r²SCAN": 0.107, "PBEsol": 0.097, "PBEsol on the mesh": 0.096}, "spin_in_its_sphere_in_HSE06": {"s": 0.009, "p": 0.094}, "isotropic_a_MHz": {"HSE06": -73.9, "DD-PBE0": -74.1, "r²SCAN": -74.2, "PBEsol": -59.2, "PBEsol on the mesh": -58.9}, "core's_part_of_a_in_HSE06_MHz": 14.7, "axial_b_MHz": {"HSE06": -18.6, "DD-PBE0": -18.6, "r²SCAN": -17.5, "PBEsol": -15.0, "PBEsol on the mesh": -14.7}, "principal_values_in_HSE06_MHz": [-111, -55.5, -55.1], "axis_of_b_in_HSE06": "-0.38 -0.38 0.84", "quadrupole_coupling_eQVzz/h_MHz": {"HSE06": 6.74, "DD-PBE0": 6.72, "r²SCAN": 6.52, "PBEsol": 6.68, "PBEsol on the mesh": 6.64}, "η_in_HSE06": 0.11}, {"nucleus": "¹¹⁹Sn", "count": 8, "place_Å": "0.01 -4.76 3.20", "from_the_nearest_atom_with_the_most_spin_Å": 5.73, "neighbours": "6 O at 2.06 to 2.07 Å", "spin_on_each_atom": {"HSE06": 0.001, "DD-PBE0": 0.001, "r²SCAN": 0.001, "PBEsol": 0.002, "PBEsol on the mesh": 0.001}, "spin_in_its_sphere_in_HSE06": {"s": 0.001}, "isotropic_a_MHz": {"HSE06": -40.5, "DD-PBE0": -40.5, "r²SCAN": -69.8, "PBEsol": -106, "PBEsol on the mesh": -94.4}, "axial_b_MHz": {"HSE06": -0.3, "DD-PBE0": -0.3, "r²SCAN": -0.28, "PBEsol": -0.34, "PBEsol on the mesh": -0.31}, "principal_values_in_HSE06_MHz": [-41.1, -40.2, -40.1], "axis_of_b_in_HSE06": "-0.33 0.73 -0.60"}, {"nucleus": "¹¹⁹Sn", "count": 4, "place_Å": "-0.01 4.75 0.00", "from_the_nearest_atom_with_the_most_spin_Å": 4.75, "neighbours": "6 O at 2.06 to 2.07 Å", "spin_on_each_atom": {"HSE06": 0.001, "DD-PBE0": 0.001, "r²SCAN": 0.001, "PBEsol": 0.001, "PBEsol on the mesh": 0.001}, "spin_in_its_sphere_in_HSE06": {"s": 0.001}, "isotropic_a_MHz": {"HSE06": -35.9, "DD-PBE0": -36.1, "r²SCAN": -64.9, "PBEsol": -101, "PBEsol on the mesh": -86.0}, "axial_b_MHz": {"HSE06": -0.18, "DD-PBE0": -0.18, "r²SCAN": -0.15, "PBEsol": -0.08, "PBEsol on the mesh": -0.22}, "principal_values_in_HSE06_MHz": [-36.3, -35.8, -35.7], "axis_of_b_in_HSE06": "-0.12 0.99 0.00"}], "agreement_between_methods": {"about": "Each is against HSE06. The overlap is 1 − Σ|s − s′|/Σ(|s| + |s′|) over all atoms, and is 1 where their spins are the same. The counts and the mean are over the shells above that have a principal value of 5 MHz or more in HSE06, and the mean is of the changes' sizes, in the principal value whose axis lies nearest to that of HSE06's largest. DD-PBE0 has nearly HSE06's share of exact exchange in this host, so their agreement is little test.", "DD-PBE0": {"overlap_of_the_atoms'_spins": 1.0, "shells_with_the_same_sign_of_a": "8 of 8", "same_strongest_shell": true, "mean_change_in_the_largest_principal_value_percent": 1}, "r²SCAN": {"overlap_of_the_atoms'_spins": 0.95, "shells_with_the_same_sign_of_a": "8 of 8", "same_strongest_shell": true, "mean_change_in_the_largest_principal_value_percent": 37}, "PBEsol": {"overlap_of_the_atoms'_spins": 0.86, "shells_with_the_same_sign_of_a": "8 of 8", "same_strongest_shell": true, "mean_change_in_the_largest_principal_value_percent": 83}}, "host_crystal": {"space_group": "P4_2/mnm", "primitive_cell_Å": ["0.0000 0.0000 3.2007", "4.7596 0.0000 0.0000", "0.0000 4.7596 0.0000"], "supercell_matrix": [[-2, 2, -1], [2, -1, -2], [-2, -2, 1]], "nearest_image_Å": 12.4}, "run_times": ["a rough start in PBEsol or PBEsol+U, an HSE06 relaxation, and the couplings in HSE06 and then in the three other methods, and in PBEsol on a mesh, in VASP (120 atoms): 9,049 s on 16 vCPUs (AMD EPYC)."]}